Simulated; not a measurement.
{"formula": "NaBH4", "space_group": "P4_2/nmc", "property": "effective masses", "method": {"name": "r²SCAN without spin–orbit coupling or phonons, as the bare bands' conductivity masses, averaged over each edge's carriers at 300 K", "program": "The DFT code and BoltzTraP2 26.3.1", "known_error": "In our tests against HSE06 with spin–orbit coupling, r²SCAN's mean masses were 8% off for the electrons of 12 semiconductors and 13% off for the holes of nine, which were mostly too light."}, "notes": ["A carrier's mass is the harmonic mean over directions.", "The distance to the next band is the least at one k-point, among the states within 0.1 eV of the edge.", "Coordinates of k are in the reciprocal axes of the conventional cell.", "The remaining notes are on the crystal's structure and ground state.", "The gap in r²SCAN is typically 20 to 30% too narrow, by our tests."], "values": {"electron_mass_mₑ": 0.56, "electron_masses_by_direction_mₑ": {"in the ab plane": 0.47, "along c": 0.92}, "electron_density_of_states_mass_mₑ": 0.92, "effective_density_of_conduction_states_at_300_K_per_cm3": 2.2e+19, "conduction_bottom_at": "near k = (0, 0, 0.21)", "distance_to_the_next_conduction_band_eV": 0.63, "hole_mass_mₑ": 2.5, "hole_masses_by_direction_mₑ": {"in the ab plane": 2.0, "along c": 4.6}, "hole_density_of_states_mass_mₑ": 3.9, "effective_density_of_valence_states_at_300_K_per_cm3": 1.9e+20, "valence_top_at": "Γ", "distance_to_the_next_valence_band_eV": 0.0}, "structure": {"origin_choice": 2, "cell": {"a": 4.294, "c": 5.802}, "sites": [["Na", "2a", 0.75, 0.25, 0.75], ["B", "2b", 0.75, 0.25, 0.25], ["H", "8g", 0.25, 0.5175, 0.6295]], "relaxed_in": "r²SCAN", "starting_structure": "a calculated one from the Materials Project"}, "ground_state": {"method": "r²SCAN", "program": "dft", "energy_above_hull_meV_per_atom": 0, "magnetic_order": "none"}, "notes_on_the_results": {"notes": ["Two bands meet at the valence top."]}, "run_times": {"this_property": ["r²SCAN single point with band energies, 3 runs (12 atoms, 96 k-points): from 6 s (bands at 1 k-point) to 7 s (bands at 58 k-points) on 4 vCPUs (AMD EPYC), summing to 20 s.", "r²SCAN single point with band energies, 4 runs (12 atoms, 96 k-points): from 4 s (bands at 320 k-points) to 5 s (bands at 243 k-points) on 16 vCPUs (AMD EPYC), summing to 18 s.", "BoltzTraP2, band interpolation and Boltzmann transport (12 atoms, 5 bands, 561 irreducible k-points): 25 s on 4 vCPUs (AMD EPYC).", "Together these used 7.8 vCPU-minutes."]}}